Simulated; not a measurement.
{"formula": "LaMoN3", "space_group": "R3c", "property": "lattice thermal conductivity", "of": {"temperature_K": 300}, "method": {"name": "the phonons' Boltzmann equation with three-phonon, four-phonon and isotope scattering, and wave-like tunnelling between branches, on forces from r²SCAN", "program": "The DFT code, phono3py 4.13 and FourPhonon 1.3, with our own scripts for the force constants", "known_error": "In our test of r²SCAN near 300 K on 44 crystals that are bonded in three dimensions, it lay typically 13% above single crystals' measured values and 50% above polycrystals', and one in ten was off by a factor of 2."}, "notes": ["The crystal is taken as perfectly ordered, and any mixing of its elements on one kind of site, as in a solid solution, would usually lower the conductivity, and greatly if their masses differ widely.", "The conductivity is a mean over directions, for the perfect lattice as it is at 0 K, whether or not that survives to this temperature.", "The force constants were fitted to the forces in 142 randomly displaced supercells, with Born charges found by perturbation theory with r²SCAN.", "The strongest bonds set the cubic forces' share, which says little of a loosely held atom.", "The carriers' medians are weighted by the heat that each mode carries, and that of the free path needn't be the product of the other two. These medians follow whichever modes still carry the heat, so more scattering can raise them.", "Branches are counted from the lowest at each wavevector.", "The phonons' mesh has 729 wavevectors, and a listed mode's share of the heat is that of all its equivalent wavevectors together. The modes nearest Γ also stand for the longer waves that the mesh misses, so their shares, and those of the lowest frequencies, depend on the mesh.", "Tunnelling between branches is in the conductivity, and is left out of the shares of the heat and of the medians.", "Wavevectors q are in the reciprocal axes of the conventional cell.", "The remaining notes are on the crystal's structure and ground state.", "The gap in r²SCAN is typically 20 to 30% too narrow, by our tests."], "values": {"conductivity_W_per_m_K": 5.2, "conductivity_by_axis_W_per_m_K": {"a": 5.4, "b": 5.4, "c": 4.9}, "isotopically_pure_conductivity_W_per_m_K": 5.3, "conductivity_in_100_nm_grains_W_per_m_K": 4.0, "conductivity_by_axis_within_one_100_nm_grain_W_per_m_K": {"a": 4.2, "b": 4.2, "c": 3.6}, "frequency_below_which_heat_is_carried_in_100_nm_grains_cm-1": {"50%": 82, "90%": 346}, "percent_of_heat_by_the_lowest_three_branches_in_100_nm_grains": 57, "lattice_thermal_diffusivity_mm2_per_s": 2.2, "isochoric_heat_capacity_MJ_per_m3_K": 2.42, "heat_carriers": {"median_free_path_nm": 20, "median_speed_km_per_s": 3.0, "median_lifetime_ps": 6.9, "percent_of_heat_capacity_that_carries_half_the_heat": 1.2}, "frequency_below_which_heat_is_carried_cm-1": {"50%": 68, "90%": 319}, "percent_of_heat_by_frequency_cm-1": {"0 to 50": 36, "50 to 100": 32, "100 to 150": 5, "150 to 200": 7, "200 to 250": 4, "250 to 300": 4, "300 to 350": 5, "350 to 400": 2, "400 to 450": 2, "over 450": 3}, "percent_of_heat_by_branch": {"1": 22, "2": 22, "3": 22, "4": 2, "5": 2, "6": 2, "7 to 30": 27}, "modes_that_carry_the_most_heat": [{"branch": 3, "at": "q = (1/9, 0, 0)", "equivalent_wavevectors": 6, "frequency_cm-1": 48, "speed_km_per_s": 6.1, "lifetime_ps": 19, "percent_of_heat": 6.7}, {"branch": 2, "at": "q = (1/9, 0, 0)", "equivalent_wavevectors": 6, "frequency_cm-1": 24, "speed_km_per_s": 3.4, "lifetime_ps": 39, "percent_of_heat": 4.2}, {"branch": 3, "at": "q = (0, 0, 1/3)", "equivalent_wavevectors": 2, "frequency_cm-1": 48, "speed_km_per_s": 5.9, "lifetime_ps": 30, "percent_of_heat": 3.9}, {"branch": 3, "at": "q = (1/9, 0, 1/3)", "equivalent_wavevectors": 6, "frequency_cm-1": 68, "speed_km_per_s": 5.6, "lifetime_ps": 13, "percent_of_heat": 3.5}, {"branch": 1, "at": "q = (1/9, 0, 0)", "equivalent_wavevectors": 6, "frequency_cm-1": 23, "speed_km_per_s": 3.7, "lifetime_ps": 23, "percent_of_heat": 2.9}, {"branch": 2, "at": "q = (1/9, 0, 1/3)", "equivalent_wavevectors": 6, "frequency_cm-1": 39, "speed_km_per_s": 3.5, "lifetime_ps": 28, "percent_of_heat": 2.9}, {"branch": 3, "at": "q = (0, 1/9, 1/3)", "equivalent_wavevectors": 6, "frequency_cm-1": 62, "speed_km_per_s": 5.2, "lifetime_ps": 10, "percent_of_heat": 2.4}, {"branch": 1, "at": "q = (0, 1/9, 1/3)", "equivalent_wavevectors": 6, "frequency_cm-1": 37, "speed_km_per_s": 3.4, "lifetime_ps": 20, "percent_of_heat": 2.1}], "heat_capacity_weighted_anharmonic_linewidth_percent_of_frequency": 2.5, "cubic_forces_at_classical_thermal_displacements_percent_of_harmonic": 14, "four_phonon_percent_of_heat_carrying_phonons_scattering": 5, "tunnelling_percent_of_conductivity": 9}, "structure": {"cell": {"a": 5.694, "c": 14.031}, "sites": [["La", "6a", 0, 0, 0], ["Mo", "6a", 0, 0, 0.247], ["N", "18b", 0.1147, 0.335, 0.3561]], "relaxed_in": "r²SCAN", "starting_structure": "a calculated one from the Materials Project"}, "ground_state": {"method": "r²SCAN", "program": "dft", "energy_above_hull_meV_per_atom": 0, "magnetic_order": "none"}, "notes_on_the_results": {"notes": ["The conductivity would be 5% higher without four-phonon scattering, and 1% lower in the relaxation-time approximation.", "Our own correction for the longest sound waves, which phono3py's mesh samples poorly, gives 12% of the conductivity.", "The grains' walls are taken to scatter every phonon. The conductivity in grains includes 0.46 W/(m K) of tunnelling, which was calculated again with the walls' scattering added to the modes' widths. The values by axis within one grain include tunnelling.", "Tunnelling isn't calculated again for the mean values without four-phonon scattering and with one isotope of each element, but is held at 0.48 W/(m K).", "By the fitted force constants, the lowest optical mode at Γ is 97 cm⁻¹, with 84% of its kinetic energy on N and 14% on La; and the lowest mode of the waves that double the cell, at q = (0, 1/2, 1), is 75 cm⁻¹, with 66% of its kinetic energy on La and 27% on N. A mode can be low because its atoms are heavy, so these shares needn't show which atom is held most loosely.", "A separate calculation of its harmonic spectrum, by frozen waves, found no imaginary mode at its own wavevectors."]}, "run_times": {"this_property": ["Drawing of randomly displaced supercells: 3 s on 4 vCPUs (Intel Xeon).", "r²SCAN single point, 60 runs: from 9 s (50 atoms, 9 k-points) to 19 s (50 atoms, 12 k-points) on 16 vCPUs (AMD EPYC), summing to 12 min.", "r²SCAN single point, 86 runs: from 15 s (30 atoms, 12 k-points) to 34 s (40 atoms, 12 k-points) on 4 vCPUs (AMD EPYC), summing to 35 min.", "r²SCAN DFPT permittivity and Born charges with their ground state (10 atoms, 5×5×5 k-mesh, further k-points of its own for the field's response): 19 s on 16 vCPUs (AMD EPYC).", "phono3py and FourPhonon, phonon Boltzmann transport with three-phonon scattering and randomly sampled four-phonon processes, after a fit of force constants to given forces (10 atoms, 729 three-phonon q-points): 3.4 min on 16 vCPUs (AMD EPYC).", "Together these used 6.7 vCPU-hours."]}}